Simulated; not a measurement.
{"molecule": "CI4", "what": "The cross section and rate for the ionisation of tetraiodomethane by electrons, with its polarisability, in the gas", "formula": "CI4", "about": "Each species is calculated as one molecule in vacuum, in its lowest form found. Molecules are chosen to fill series, and some have never been made.", "series": ["The ions of MI4, in the gas", "The ions of CI3X, in the gas", "The ions of CX4, in the gas", "The ions of CH₄₋ₙIₙ, in the gas", "The ions of CF₄₋ₙIₙ, in the gas", "The ions of CCl₄₋ₙIₙ, in the gas", "The ions of CBr₄₋ₙIₙ, in the gas", "The ions of CIₙ, in the gas"], "method": {"structure": "The lowest form found of the neutral, a singlet, from starts that the learned potential OrbMol-v2 proposed. It was relaxed in ωB97X-D3(BJ), in PySCF.", "cross_section": "The binary-encounter-Bethe (BEB) model of Kim and Rudd (Phys. Rev. A 50, 3954), a formula with no fitted constant, on the binding and kinetic energies of Hartree–Fock orbitals from PySCF 2.15.1. Those are in def2-TZVP. The level with the largest share (91%) of the orbital that ωB97X-D3(BJ)'s ion lacks is moved to ωB97M-V's vertical ionisation energy, as is any that lies above that, and the others keep Hartree–Fock's energies, which are often too deep. The rates depend strongly on those levels, so they're rougher than the peak. It's the total over all the ions that a collision gives, but leaves out excitation followed by autoionisation. Orbitals of like energies are listed together. Atoms beyond Ne have that basis uncontracted, and SBKJC core potentials, after Huo and Kim (Chem. Phys. Lett. 319, 576). Ionisation from those cores is left out.", "on_G₀W₀'s_levels": "The same sum, on ωB97X-D3(BJ)'s orbitals in that basis, with their binding energies from PySCF's G₀W₀ (density-fitted, by analytic continuation), and with no level moved. Each estimates a band of the photoelectron spectrum, without spin–orbit coupling, though beyond about 20 eV a real band often breaks up into satellites. Levels that DFT puts deeper than 40 eV only keep DFT's energies, and are marked so. A level's make-up is Löwdin's, in the free atoms' orbitals.", "dipole_and_polarisability": "ωB97M-V without its VV10 term, in PySCF, with all electrons in x2c-TZVPPall and diffuse functions. The polarisability is the electronic part alone, from the dipole in small static fields."}, "checks_against_measurements": ["On 13 measured peak cross sections of main-group molecules (etchants, CO2 and halides of Si, Ga, Ge and Sn), BEB on Hartree–Fock's levels is off by a mean of 1.54 Å² (20.6%), and it misses the limits that were set beforehand (20% in values, 50% in their differences, and 85% of those with the right sign). Its mean signed error is -9.8%, and its largest is 3.71 Å². Its differences between related molecules are 38% off, and 10 of the 11 that are clearly not zero have the right sign. On those 13, BEB on G₀W₀'s levels is off by 22.7%, and misses the limits too. On 7 more (alcohols, oxides of nitrogen and C2H2), which are too few to judge, the two are off by 12.5% and 20.6%, or 16.1% and 19.5% with a rough value for SiMe4.", "The rates, and the cross sections away from the peak, aren't checked.", "On 240 measured photoelectron bands up to 20 eV, of 50 small closed-shell molecules with no metal (matched in order), G₀W₀ is off by a mean of 0.24 eV (1.6%) and at most 1.0 eV, which passes the limit of 3% that was set beforehand. On 58 measured first bands of closed shells, many with heavy atoms, G₀W₀ is off by a mean of 0.15 eV (1.3%) and at most 0.5 eV, which passes the limit of 3% that was set beforehand. Radicals' aren't checked.", "On 16 measured polarisabilities (of hydrides, halides, three metallocenes and OsO4), ωB97M-V is off by a mean of 0.31 Å³ (3.6%), which passes the limit of 6% that was set beforehand, as do its trends. It had no case like this one, so this counts as unchecked."], "vertical_ionisation_energy_eV": {"ωB97M-V": 9.11, "PBE0-D3(BJ)": 8.71, "r²SCAN-D4": 8.53, "B2GP-PLYP-D3(BJ)": 8.89, "CCSD(T)": 9.01}, "Hartree–Fock_orbitals_[binding_eV,kinetic_eV,electrons]": [[9.7, 15.1, 6, "moved to the ionisation energy"], [10.5, 15.6, 6], [11.6, 12.5, 4], [14.7, 18.4, 6], [20.0, 23.0, 2], [24.9, 11.7, 6], [29.5, 20.1, 2], [310.6, 436.5, 2]], "BEB_cross_section_Å²": {"10 eV": 0.658, "12 eV": 3.03, "15 eV": 7.22, "20 eV": 13.0, "30 eV": 19.2, "50 eV": 22.6, "70 eV": 22.2, "100 eV": 20.3, "200 eV": 14.7, "500 eV": 8.04, "1000 eV": 4.74}, "its_peak": {"eV": 54, "Å²": 22.7}, "BEB_rate_coefficient_for_Maxwellian_electrons_m³_per_s": {"kT = 2 eV": {"value": 1.4e-15, "with_the_methods'_highest_and_lowest_ionisation_energies": [1.4e-15, 1.9e-15]}, "kT = 3 eV": {"value": 9.4e-15, "with_the_methods'_highest_and_lowest_ionisation_energies": [9.4e-15, 1.1e-14]}, "kT = 5 eV": {"value": 5e-14, "with_the_methods'_highest_and_lowest_ionisation_energies": [5e-14, 5.6e-14]}, "kT = 10 eV": {"value": 2.1e-13, "with_the_methods'_highest_and_lowest_ionisation_energies": [2.1e-13, 2.2e-13]}}, "on_G₀W₀'s_levels": {"G₀W₀_levels_[binding_eV,kinetic_eV,electrons,make-up]": [[9.3, 15.3, 6, "100% I 5p"], [10.0, 15.7, 6, "96% I 5p"], [10.9, 12.6, 4, "99% I 5p"], [13.8, 19.1, 6, "52% I 5p, 37% C 2p"], [18.0, 24.7, 2, "52% I 5s, 24% C 2s"], [21.7, 11.8, 6, "82% I 5s"], [25.0, 19.7, 2, "46% I 5s, 40% C 2s"], [284.4, 436.0, 2, "100% C 1s", "DFT's"]], "BEB_cross_section_Å²": {"10 eV": 0.487, "12 eV": 3.36, "15 eV": 7.93, "20 eV": 14.0, "30 eV": 20.8, "50 eV": 24.3, "70 eV": 23.8, "100 eV": 21.6, "200 eV": 15.6, "500 eV": 8.51, "1000 eV": 5.0}, "its_peak": {"eV": 54, "Å²": 24.3}, "BEB_rate_coefficient_for_Maxwellian_electrons_m³_per_s": {"kT = 2 eV": 1.5e-15, "kT = 3 eV": 1e-14, "kT = 5 eV": 5.4e-14, "kT = 10 eV": 2.2e-13}, "agreement": "Its first level, at 9.30 eV, is within 1% of ωB97M-V's vertical ionisation energy without its spin–orbit shift. Its peak is 7% above that on Hartree–Fock's levels, and its rate at kT = 3 eV is 8% above theirs."}, "in_ωB97M-V": {"dipole_moment_D": 0.0, "mean_polarisability_Å³": 21.7}, "atoms_in_ωB97X-D3(BJ)_Å": "C 0.000 0.000 0.000; I 0.009 -1.890 -0.955; I -1.995 0.563 0.433; I 0.879 1.444 -1.277; I 1.106 -0.113 1.803", "run_times": ["ωB97X-D3(BJ) relaxations of a neutral species, with its vibrations, and its single points in four functionals and with spin–orbit coupling, and its ions at that structure, its Hartree–Fock orbitals and its dipole in small fields, in PySCF (5 atoms): 717 s on 8 vCPUs (AMD EPYC).", "ωB97X-D3(BJ) single points of a neutral and its cation, with the neutral's Hartree–Fock orbitals and G0W0 levels, in PySCF (5 atoms): 93 s on 8 vCPUs (AMD EPYC)."]}